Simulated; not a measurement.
{"formula": "BiMg2InO6", "space_group": "R3", "property": "lattice thermal conductivity", "of": {"temperature_K": 300}, "method": {"name": "the phonons' Boltzmann equation with three-phonon, four-phonon and isotope scattering, and wave-like tunnelling between branches, on forces from r²SCAN", "program": "The DFT code, phono3py 4.13 and FourPhonon 1.3, with our own scripts for the force constants", "known_error": "In our test of r²SCAN near 300 K on 44 crystals that are bonded in three dimensions, it lay typically 13% above single crystals' measured values and 50% above polycrystals', and one in ten was off by a factor of 2."}, "notes": ["The conductivity is a mean over directions, for the perfect lattice as it is at 0 K, whether or not that survives to this temperature.", "The force constants were fitted to the forces in 142 randomly displaced supercells, with Born charges found by perturbation theory with r²SCAN.", "The strongest bonds set the cubic forces' share, which says little of a loosely held atom.", "The carriers' medians are weighted by the heat that each mode carries, and that of the free path needn't be the product of the other two. These medians follow whichever modes still carry the heat, so more scattering can raise them.", "Branches are counted from the lowest at each wavevector.", "The phonons' mesh has 1,089 wavevectors, and a listed mode's share of the heat is that of all its equivalent wavevectors together. The modes nearest Γ also stand for the longer waves that the mesh misses, so their shares, and those of the lowest frequencies, depend on the mesh.", "Tunnelling between branches is in the conductivity, and is left out of the shares of the heat and of the medians.", "The crystal is taken as perfectly ordered, and any mixing of its elements on one kind of site, as in a solid solution, would usually lower the conductivity, and greatly if their masses differ widely.", "Wavevectors q are in the reciprocal axes of the conventional cell.", "The vibrations are calculated without spin–orbit coupling, which can shift them with such heavy atoms.", "The remaining notes are on the crystal's structure and ground state.", "The gap of an oxide of Zn, Cd, In or tetravalent Sn in r²SCAN is often half the real one."], "structure": {"cell": {"a": 5.339, "c": 14.292}, "sites": [["Bi", "3a", 0, 0, 0], ["Mg", "3a", 0, 0, 0.2075], ["Mg", "3a", 0, 0, 0.7063], ["In", "3a", 0, 0, 0.4935], ["O", "9b", 0.0332, 0.3615, 0.2709], ["O", "9b", 0.0457, 0.6826, 0.7693]], "relaxed_in": "r²SCAN", "starting_structure": "a calculated one from the Alexandria database"}, "values": {"conductivity_W_per_m_K": 11, "conductivity_by_axis_W_per_m_K": {"a": 11, "b": 11, "c": 11}, "isotopically_pure_conductivity_W_per_m_K": 11, "conductivity_in_100_nm_grains_W_per_m_K": 5.6, "frequency_below_which_heat_is_carried_in_100_nm_grains_cm-1": {"50%": 81, "90%": 148}, "percent_of_heat_by_the_lowest_three_branches_in_100_nm_grains": 87, "lattice_thermal_diffusivity_mm2_per_s": 4.0, "isochoric_heat_capacity_MJ_per_m3_K": 2.72, "heat_carriers": {"median_free_path_nm": 80, "median_speed_km_per_s": 3.2, "median_lifetime_ps": 23, "percent_of_heat_capacity_that_carries_half_the_heat": 0.62}, "frequency_below_which_heat_is_carried_cm-1": {"50%": 63, "90%": 108}, "percent_of_heat_by_frequency_cm-1": {"0 to 40": 19, "40 to 60": 25, "60 to 80": 22, "80 to 100": 19, "100 to 120": 8, "120 to 140": 1, "140 to 160": 2, "over 160": 4}, "percent_of_heat_by_branch": {"1": 27, "2": 33, "3": 33, "4": 1, "5": 1, "6": 1, "7 to 30": 3}, "modes_that_carry_the_most_heat": [{"branch": 3, "at": "q = (1/11, 0, 0)", "equivalent_wavevectors": 6, "frequency_cm-1": 41, "speed_km_per_s": 6.1, "lifetime_ps": 74, "percent_of_heat": 8.1}, {"branch": 3, "at": "q = (0, 0, 1/3)", "equivalent_wavevectors": 2, "frequency_cm-1": 46, "speed_km_per_s": 5.6, "lifetime_ps": 120, "percent_of_heat": 5.0}, {"branch": 2, "at": "q = (1/11, 0, 1/3)", "equivalent_wavevectors": 6, "frequency_cm-1": 35, "speed_km_per_s": 3.3, "lifetime_ps": 130, "percent_of_heat": 4.2}, {"branch": 2, "at": "q = (1/11, 0, 0)", "equivalent_wavevectors": 6, "frequency_cm-1": 23, "speed_km_per_s": 3.4, "lifetime_ps": 98, "percent_of_heat": 3.4}, {"branch": 1, "at": "q = (0, 1/11, 1/3)", "equivalent_wavevectors": 6, "frequency_cm-1": 34, "speed_km_per_s": 3.3, "lifetime_ps": 92, "percent_of_heat": 2.9}, {"branch": 3, "at": "q = (1/11, 1/11, 0)", "equivalent_wavevectors": 6, "frequency_cm-1": 70, "speed_km_per_s": 5.6, "lifetime_ps": 36, "percent_of_heat": 2.7}, {"branch": 1, "at": "q = (1/11, 0, 0)", "equivalent_wavevectors": 6, "frequency_cm-1": 22, "speed_km_per_s": 3.4, "lifetime_ps": 77, "percent_of_heat": 2.6}, {"branch": 3, "at": "q = (1/11, 0, 1/3)", "equivalent_wavevectors": 6, "frequency_cm-1": 60, "speed_km_per_s": 5.5, "lifetime_ps": 28, "percent_of_heat": 2.6}], "heat_capacity_weighted_anharmonic_linewidth_percent_of_frequency": 1.3, "cubic_forces_at_classical_thermal_displacements_percent_of_harmonic": 16, "four_phonon_percent_of_heat_carrying_phonons_scattering": 3, "tunnelling_percent_of_conductivity": 2}, "ground_state": {"method": "r²SCAN", "program": "dft", "energy_above_hull_meV_per_atom": 0, "magnetic_order": "none"}, "notes_on_the_results": {"notes": ["The conductivity would be 3% higher without four-phonon scattering, and unchanged in the relaxation-time approximation.", "Our own correction for the longest sound waves, which phono3py's mesh samples poorly, gives 15% of the conductivity.", "The grains' walls are taken to scatter every phonon. The conductivity in grains includes 0.22 W/(m K) of tunnelling, which was calculated again with the walls' scattering added to the modes' widths.", "By the fitted force constants, the lowest optical mode at Γ is 157 cm⁻¹, moving the atoms mostly along c, with 57% of its kinetic energy on In, 28% on Bi and 12% on Mg; and the lowest mode of the waves that double the cell, at q = (0, 1/2, 1), is 95 cm⁻¹, with 57% of its kinetic energy on Bi, 28% on In and 11% on O. A mode can be low because its atoms are heavy, so these shares needn't show which atom is held most loosely.", "A separate calculation of its harmonic spectrum, by frozen waves, found no imaginary mode at its own wavevectors."]}, "run_times": {"this_property": ["Drawing of randomly displaced supercells: 2 s on 4 vCPUs (AMD EPYC).", "r²SCAN single point, 46 runs: from 6 s (50 atoms, 12 k-points) to 16 s (50 atoms, 3×3×3 k-mesh) on 16 vCPUs, summing to 7.3 min.", "r²SCAN single point, 100 runs: from 14 s (30 atoms, 18 k-points) to 26 s (40 atoms, 12 k-points) on 4 vCPUs (AMD EPYC), summing to 33 min.", "r²SCAN DFPT permittivity and Born charges with their ground state (10 atoms, 5×5×5 k-mesh, further k-points of its own for the field's response): 20 s on 16 vCPUs (AMD EPYC).", "phono3py and FourPhonon, phonon Boltzmann transport with three-phonon scattering and randomly sampled four-phonon processes, after a fit of force constants to given forces (10 atoms, 1,089 three-phonon q-points): 5.4 min on 16 vCPUs (AMD EPYC).", "Together these used 5.7 vCPU-hours."]}}